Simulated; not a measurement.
{"formula": "CsCuGaF6", "space_group": "Imma", "property": "relaxed structure and formation energy", "method": {"name": "r²SCAN+U (U = 3 eV on Cu)", "program": "dft", "known_error": "On oxides, oxysalts and halides of mono- and divalent Cu in our tests, each left out of the fit of its elements' energies, it missed measured formation enthalpies by 0.02 eV per atom on average. Its competing phases and elements may have used any of our builds. Put on one zero, their energies agreed within 0.13 meV per atom in nine of ten, but about one magnetic run in fifty ended in another state."}, "notes": ["A learned potential took the relaxation's first steps, and DFT finished it. No distortion of lower symmetry was looked for, except any that an order of spins or orbitals brings, so the crystal may be unstable against one.", "The hull is built from a list of measured and predicted phases of these elements, in the same method. Most of those were relaxed by a learned potential and then loosely by DFT, which in a few left the potential's cell as it was.", "The energies of the metals with a U, and of O₂, F₂ and Cl₂, each have a shift that is fitted to measured formation enthalpies.", "A label such as F1 counts that element's sites, in the structure's order.", "The formation energy is relative to bcc Cs, Cu's fitted energy, α-Ga and F₂'s fitted energy.", "Our list of phases has no other structure of this formula, so none was compared.", "In our tests on five chlorides and bromides, the gap in r²SCAN with a U was up to 1.5 eV too narrow. We have tested no fluoride, whose gap may be several eV too narrow.", "r²SCAN+U can choose the wrong magnetic order, or give one to a crystal that really has none."], "caution": "Some of these results are doubtful; see the notes after them.", "structure": {"cell": {"a": 7.05, "b": 7.393, "c": 10.458}, "sites": [["Cs", "4e", 0, 0.25, 0.6225], ["Cu", "4c", 0.25, 0.25, 0.25], ["Ga", "4a", 0, 0, 0], ["F", "4e", 0, 0.25, 0.317], ["F", "4e", 0, 0.25, 0.9445], ["F", "16j", 0.1897, 0.0447, 0.1208]], "relaxed_in": "r²SCAN+U (U = 3 eV on Cu)", "before_relaxation": {"source": "a calculated one from the Materials Project", "space_group": "Imma", "cell": {"a": 7.285, "b": 7.425, "c": 10.556}, "sites": [["Cs", "4e", 0, 0.25, 0.6225], ["Cu", "4c", 0.25, 0.25, 0.25], ["Ga", "4a", 0, 0, 0], ["F", "4e", 0, 0.25, 0.3187], ["F", "4e", 0, 0.25, 0.937], ["F", "16j", 0.1878, 0.049, 0.1197]]}}, "values": {"formation_energy_eV_per_atom": -2.681, "energy_above_hull_meV_per_atom": 0, "band_gap_eV": 2.94, "gap_is_direct": false, "least_direct_gap_eV": 3.0, "density_g_per_cm3": 4.63, "volume_Å3_per_atom": 15.14, "magnetic_order": "antiferromagnetic", "kind_of_order_is_decided_in_this_method": true, "net_moment_μB_per_formula_unit": 0.0, "dimensions_of_bonding": 3, "is_polar": false, "nearest_neighbours_Å": {"Ga–F": 1.87, "Cu–F": 1.9, "Cs–F": 3.09}, "neighbours": {"Cs": "18 F at 3.09 to 3.75 Å", "Cu": "6 F (2 at 1.90 and 4 at 2.08 Å) [CuF₆ octahedron, angles 86 to 94°]", "Ga": "6 F (4 at 1.87 and 2 at 1.94 Å) [GaF₆ octahedron]", "F1": "2 Cu at 1.90 Å (137° apart) and 1 Cs at 3.19 Å", "F2": "2 Ga at 1.94 Å (145° apart) and 3 Cs (1 at 3.37 and 2 at 3.59 Å)", "F3": "1 Ga at 1.87 Å, 1 Cu at 2.08 Å (Ga–F–Cu 136°) and 3 Cs (1 at 3.09, 1 at 3.68 and 1 at 3.71 Å)"}, "shortest_distances_of_other_pairs_Å": {"Cu–Cu": 3.53, "Cu–Ga": 3.65, "Ga–Ga": 3.7}, "lowest_mixture_of_other_formulas": [{"formula": "CsGaF4", "space_group": "Pmmn", "share_of_atoms": 0.667, "formation_energy_eV_per_atom": -3.042, "structure_is_by_analogy": true}, {"formula": "CuF2", "space_group": "P2_1/c", "share_of_atoms": 0.333, "formation_energy_eV_per_atom": -1.878, "structure_is_from": "the Materials Project"}], "energy_above_that_mixture_meV_per_atom": -26}, "notes_on_the_results": {"notes": ["Through its 6 F, Cu shares corners with 2 Cu (Cu–F–Cu 137°) and 4 Ga. Through its 6 F, Ga shares corners with 4 Cu and 2 Ga (Ga–F–Ga 145°). That count leaves out Cs.", "Occupations of the d shells' natural orbitals, out of 1 for each spin, with U = 3 eV on Cu: Cu, majority 1.00 × 2, 0.99 × 3 and minority 1.00 × 3, 0.99, 0.18.", "The electrons with a U may settle in several states, and this is the lowest that a search found in this cell.", "The band gap is indirect, from Γ to the zone-boundary point k = (0.5, 0, 0.5). The least direct gap lies at the zone-boundary point k = (0.5, 0, 0.5). Here k is in the reciprocal axes of the conventional cell."]}, "run_times": {"relaxation_and_ground_state": ["The learned potential PET-MAD, first guess at the structure, which DFT may not use (18 atoms): 9 s on 4 vCPUs (AMD EPYC).", "r²SCAN+U single point, 11 runs: from 7 s (18 atoms, 3×3×3 k-mesh, spin-polarised, light settings) to 56 s (36 atoms, 16 k-points, spin-polarised, light settings) on 4 vCPUs, summing to 3.7 min.", "r²SCAN+U single point, 6 runs (spin-polarised): from 12 s to 42 s (both of those: 36 atoms, 16 k-points, light settings) on 16 vCPUs (Intel Xeon), summing to 2.1 min.", "r²SCAN+U search for the lowest filling of the orbitals, 2 runs (18 atoms, 2×2×2 k-mesh, spin-polarised, light settings): 16 to 34 s each on 4 vCPUs.", "r²SCAN+U relaxation (18 atoms, 45 k-points, spin-polarised, 6 steps): 9 s on 16 vCPUs (AMD EPYC).", "r²SCAN+U single point with band energies, 2 runs (18 atoms, 144 k-points, spin-polarised): 22 s (bands at 79 k-points) and 27 s (bands at 39 k-points) on 16 vCPUs.", "Together these used 69 vCPU-minutes."]}}